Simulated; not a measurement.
{"formula": "Rb2NaAgF6", "space_group": "Fm-3m", "property": "relaxed structure and formation energy", "method": {"name": "r²SCAN", "program": "dft", "known_error": "On oxides and halides in our tests, it missed measured formation enthalpies by 0.07 eV per atom and volumes by 1% on average. Its competing phases and elements may have used any of our builds. Put on one zero, their energies agreed within 0.13 meV per atom in nine of ten, but about one magnetic run in fifty ended in another state."}, "notes": ["A learned potential took the relaxation's first steps, and DFT finished it. No distortion of lower symmetry was looked for, except any that an order of spins or orbitals brings, so the crystal may be unstable against one.", "In our tests the cohesive energies of 22 transition metals missed by 0.4 eV per atom on average, and a compound carries its elements' errors in proportion.", "The formation energy is relative to bcc Rb, bcc Na, fcc Ag and F₂ molecules.", "Our list of phases has no other structure of this formula, so none was compared.", "Its gap is called direct or indirect in the zone of the magnetic cell, which is twice as large as the crystal's primitive cell and folds its bands.", "r²SCAN can choose the wrong magnetic order, or give one to a crystal that really has none."], "caution": "Some of these results are doubtful; see the notes after them.", "structure": {"cell": {"a": 8.616}, "sites": [["Rb", "8c", 0.25, 0.25, 0.25], ["Na", "4a", 0, 0, 0], ["Ag", "4b", 0.5, 0.5, 0.5], ["F", "24e", 0.2594, 0, 0]], "relaxed_in": "r²SCAN", "before_relaxation": {"source": "a calculated one from the Alexandria database", "space_group": "Fm-3m", "cell": {"a": 8.814}, "sites": [["Rb", "8c", 0.25, 0.25, 0.25], ["Na", "4a", 0, 0, 0], ["Ag", "4b", 0.5, 0.5, 0.5], ["F", "24e", 0.2596, 0, 0]]}}, "values": {"formation_energy_eV_per_atom": -2.366, "energy_above_hull_meV_per_atom": 0, "cohesive_energy_eV_per_atom": 3.44, "band_gap_eV": 1.29, "gap_is_direct": false, "least_direct_gap_eV": 1.34, "density_g_per_cm3": 4.32, "volume_Å3_per_atom": 15.99, "magnetic_order": "antiferromagnetic", "kind_of_order_is_decided_in_this_method": true, "net_moment_μB_per_formula_unit": 0.0, "dimensions_of_bonding": 3, "is_polar": false, "nearest_neighbours_Å": {"Ag–F": 2.07, "Na–F": 2.24, "Rb–F": 3.05}, "neighbours": {"Rb": "12 F at 3.05 Å [RbF₁₂ cuboctahedron]", "Na": "6 F at 2.24 Å [NaF₆ octahedron]", "Ag": "6 F at 2.07 Å [AgF₆ octahedron]", "F": "1 Ag at 2.07 Å, 1 Na at 2.24 Å and 4 Rb at 3.05 Å"}, "shortest_distances_of_other_pairs_Å": {"Rb–Na": 3.73, "Rb–Ag": 3.73}, "lowest_mixture_of_other_formulas": [{"formula": "Rb3AgF6", "space_group": "P2_1/c", "share_of_atoms": 0.5, "formation_energy_eV_per_atom": -2.321, "structure_is_from": "Alexandria"}, {"formula": "RbAgF4", "space_group": "P2_1/c", "share_of_atoms": 0.3, "formation_energy_eV_per_atom": -1.921, "structure_is_by_analogy": true}, {"formula": "NaF", "space_group": "Fm-3m", "share_of_atoms": 0.2, "formation_energy_eV_per_atom": -2.951, "structure_is_from": "the Materials Project"}], "energy_above_that_mixture_meV_per_atom": -39}, "notes_on_the_results": {"notes": ["The hull is built from a list of measured and predicted phases of these elements, in the same method. Most of those were relaxed by a learned potential and then loosely by DFT, which in a few left the potential's cell as it was. Where a further search of such a phase's structure and magnetic order ended lower and lowers the hull, that result counts.", "Through its 6 F, Na shares corners with 6 Ag. Through its 6 F, Ag shares corners with 6 Na. That count leaves out Rb.", "The relaxed crystal is itself among the listed phases, one from our own calculations.", "Without a U, the gap in r²SCAN of a compound with moments on an open d shell can be several times too narrow."]}, "run_times": {"relaxation_and_ground_state": ["The learned potential PET-MAD, first guess at the structure, which DFT may not use (10 atoms): 11 s on 4 vCPUs (Intel Xeon).", "r²SCAN single point, 7 runs: from 4 s (10 atoms, 4×4×4 k-mesh, light settings) to 14 s (20 atoms, 108 k-points, spin-polarised) on 4 vCPUs, summing to 64 s.", "r²SCAN relaxation (10 atoms, 4×4×4 k-mesh, spin-polarised, 5 steps): 10 s on 4 vCPUs (Intel Xeon).", "r²SCAN single point with band energies, 3 runs (20 atoms, 108 k-points, spin-polarised): from 11 s (bands at 39 k-points) to 16 s (bands at 66 k-points) on 16 vCPUs (AMD EPYC), summing to 41 s.", "Together these used 17 vCPU-minutes."]}}